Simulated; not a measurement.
{"formula": "Mg3CdS4", "space_group": "P-43m", "property": "dielectric response", "method": {"name": "r²SCAN perturbation theory, at 0 K", "program": "dft", "known_error": "In our tests against measurements, in r²SCAN, electronic permittivities of main-group and closed-shell compounds were typically 4% too high (65 crystals), and static ones under 20 were 4% off (85, mostly measured at room temperature)."}, "notes": ["The indices and the reflectance, at normal incidence, hold well below the gap and above the vibrations, and the polarisability is by Clausius and Mossotti's relation.", "Tensors have x along a and y in the plane of a and b, and a Born tensor is that of the atom at its site's listed position, with a row for each direction of the field.", "The listed frequencies are harmonic, at Γ and transverse, with each degenerate set given once. Stability away from Γ wasn't calculated.", "The static permittivity is for a cell that keeps its shape, so it leaves out any part from a piezoelectric strain.", "The remaining notes are on the crystal's structure and ground state.", "The gap in r²SCAN is typically 20 to 30% too narrow, by our tests."], "structure": {"cell": {"a": 5.714}, "sites": [["Mg", "3c", 0, 0.5, 0.5], ["Cd", "1a", 0, 0, 0], ["S", "4e", 0.2567, 0.2567, 0.2567]], "relaxed_in": "r²SCAN", "starting_structure": "a calculated one, made by putting other elements into a structure from the Materials Project or the Crystallography Open Database and relaxing it with the learned potential PET-OMat"}, "values": {"static_permittivity": 6.85, "electronic_permittivity": 4.13, "ionic_permittivity": 2.72, "refractive_index": 2.03, "principal_refractive_indices": [2.033, 2.033, 2.033], "birefringence": 0.0, "reflectance_below_the_gap": 0.116, "electronic_polarisability_Å3_per_formula_unit": 22.7, "static_permittivity_tensor": [[6.85, 0, 0], [0, 6.85, 0], [0, 0, 6.85]], "electronic_permittivity_tensor": [[4.13, 0, 0], [0, 4.13, 0], [0, 0, 4.13]], "born_charges_e": [{"site": "Mg", "mean": 1.92, "tensor": [[1.79, 0, 0], [0, 1.98, 0], [0, 0, 1.98]]}, {"site": "Cd", "mean": 2.04}, {"site": "S", "mean": -1.95, "tensor": [[-1.95, -0.06, -0.06], [-0.06, -1.95, -0.06], [-0.06, -0.06, -1.95]]}], "infrared_active_frequencies_cm-1": [83, 247, 332, 340], "permittivity_that_each_adds": [0.15, 0.67, 1.09, 0.81], "other_optical_frequencies_cm-1": [129, 288, 292, 327], "highest_polar_longitudinal_frequency_cm-1": 412}, "ground_state": {"method": "r²SCAN", "program": "dft", "energy_above_hull_meV_per_atom": 24, "magnetic_order": "none"}, "notes_on_the_results": {"notes": ["Of the 2.72 that the ions add to the mean permittivity, 1.09 comes from the vibration at 332 cm⁻¹ (kinetic energy 83% Mg and 17% S), 0.81 from that at 340 cm⁻¹ (59% Mg and 41% S) and 0.67 from that at 247 cm⁻¹ (70% S, 19% Cd and 11% Mg). The lowest vibration that adds 0.1 or more is at 83 cm⁻¹ (45% Cd, 31% S and 24% Mg), and adds 0.15. The polar vibrations' mean frequency, weighted by what each adds and taken over inverse squares, is 233 cm⁻¹.", "The lowest optical vibration's kinetic energy is 45% Cd, 31% S and 24% Mg, and the highest one's 59% Mg and 41% S."]}, "run_times": {"this_property": ["r²SCAN DFPT Γ-point phonons, permittivity and Born charges with their ground state (8 atoms, 54 k-points, further k-points of its own for the field's response): 73 s on 4 vCPUs (AMD EPYC)."]}}